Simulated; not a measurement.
{"formula": "LiCu3S2", "space_group": "Ibam", "property": "effective masses", "method": {"name": "r²SCAN without spin–orbit coupling or phonons, as the bare bands' conductivity masses, averaged over each edge's carriers at 300 K", "program": "The DFT code and BoltzTraP2 26.3.1"}, "notes": ["A carrier's mass is the harmonic mean over directions.", "The distance to the next band is the least at one k-point, among the states within 0.1 eV of the edge.", "The remaining notes are on the crystal's structure and ground state.", "r²SCAN puts Cu's and Ag's filled d levels too high, so such a compound's gap is typically 0.6 to 1.1 eV too narrow, and can close."], "caution": "Some of these results are doubtful; see the notes after them.", "structure": {"cell": {"a": 6.604, "b": 10.963, "c": 5.904}, "sites": [["Li", "4a", 0, 0, 0.25], ["Cu", "4d", 0.5, 0, 0], ["Cu", "8e", 0.25, 0.25, 0.25], ["S", "8j", 0.229, 0.1092, 0]], "relaxed_in": "r²SCAN", "starting_structure": "a calculated one, made by putting other elements into a structure from the Materials Project or the Crystallography Open Database and relaxing it with the learned potential PET-OMat"}, "values": {"electron_mass_mₑ": 0.28, "electron_masses_by_direction_mₑ": {"along c": 0.24, "along b": 0.25, "along a": 0.41}, "electron_density_of_states_mass_mₑ": 0.28, "effective_density_of_conduction_states_at_300_K_per_cm3": 3.8e+18, "conduction_bottom_at": "Γ", "distance_to_the_next_conduction_band_eV": 1.07, "hole_mass_mₑ": 1.2, "hole_masses_by_direction_mₑ": {"along c": 0.57, "along a": 1.8, "along b": 5.3}, "hole_density_of_states_mass_mₑ": 1.6, "effective_density_of_valence_states_at_300_K_per_cm3": 5e+19, "valence_top_at": "Γ", "distance_to_the_next_valence_band_eV": 0.06}, "ground_state": {"method": "r²SCAN", "program": "dft", "energy_above_hull_meV_per_atom": 54, "magnetic_order": "none"}, "notes_on_the_results": {"notes": ["The gap of these bands, 1.21 eV, is well under HSE06's with spin–orbit coupling, 2.14, so a light band's mass is probably too light.", "The remaining notes are on the crystal's structure and ground state.", "Another structure of this formula, one built by analogy in space group C2/m, lies 8 meV per atom below the crystal."], "on_the_method": {"known_error": "These bands' gap is far from HSE06's, which our tests don't cover, and a light band's mass can then be off by a factor of two or more."}}, "run_times": {"this_property": ["r²SCAN single point with band energies (12 atoms, 48 k-points, bands at 48 k-points): 13 s on 4 vCPUs (Intel Xeon).", "r²SCAN single point with band energies, 5 runs (12 atoms, 48 k-points): from 5 s (bands at 258 k-points) to 16 s (bands at 205 k-points) on 16 vCPUs, summing to 52 s.", "BoltzTraP2, band interpolation and Boltzmann transport (12 atoms, 3 bands, 566 irreducible k-points): 16 s on 4 vCPUs (Intel Xeon).", "Together these used 16 vCPU-minutes."]}}